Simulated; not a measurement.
{"formula": "Sr2Pt4Al3", "space_group": "Cmce", "property": "plasma frequency and Fermi velocity", "method": {"name": "r²SCAN", "program": "The DFT code and BoltzTraP2 26.3.1", "known_error": "In our tests on 28 metals, its plasma frequencies missed the measured ones by 13% in the median and were mostly too high, most of all in the magnets Fe and FeSn, at 1.7 and 2.6 times the measured."}, "notes": ["BoltzTraP2 interpolated the bands from 1928 irreducible k-points. The sums over the Fermi surface are at 300 K, without spin–orbit coupling. The plasma frequency is Drude's, unscreened. All electrons are taken to have one mean free path λ, which isn't calculated. Correlations that make electrons heavier are left out."], "structure": {"cell": {"a": 5.777, "b": 15.777, "c": 7.511}, "sites": [["Sr", "8f", 0, 0.105, 0.407], ["Pt", "8e", 0.25, 0.4348, 0.25], ["Pt", "8f", 0, 0.187, 0.0218], ["Al", "4a", 0, 0, 0], ["Al", "8e", 0.25, 0.2729, 0.25]], "relaxed_in": "r²SCAN", "starting_structure": "a calculated one from the Alexandria database"}, "values": {"plasma_frequency_eV": 3.54, "rms_fermi_velocity_1e5_m_per_s": 4.85, "resistivity_times_mean_free_path_1e-16_ohm_m2": 20.8, "lowest_plasma_frequency_eV": 3.23, "highest_plasma_frequency_eV": 3.78, "resistivity_times_mean_free_path_along_best_axis_1e-16_ohm_m2": 17.8, "resistivity_times_mean_free_path_along_worst_axis_1e-16_ohm_m2": 24.6}, "ground_state": {"method": "r²SCAN", "program": "dft", "energy_above_hull_meV_per_atom": 71, "magnetic_order": "none"}, "notes_on_the_results": {"notes": ["The plasma frequency is 3.78 eV along c, 3.60 along a and 3.23 along b, with a root mean square of 3.54. On their own k-mesh, these sums have 0.39 states per eV and atom at the Fermi level.", "The resistivity times λ is 17.8 × 10⁻¹⁶ Ω m² along c, 21.0 along a and 24.6 along b, with a harmonic mean of 20.8."]}, "run_times": {"this_property": ["r²SCAN single point with band energies, 11 runs (18 atoms, 144 k-points): from 8 s (bands at 50 k-points) to 56 s (bands at 643 k-points) on 16 vCPUs, summing to 6.2 min.", "BoltzTraP2, band interpolation and Boltzmann transport, 5 runs (18 atoms, 6 bands): from 4 s (50 irreducible k-points) to 28 s (1,928 irreducible k-points) on 4 vCPUs (AMD EPYC), summing to 51 s.", "Together these used 1.7 vCPU-hours."]}}